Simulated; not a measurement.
{"material": "GaN with Lu on 4.17% of the cation sites, stress-free", "series": ["GaN with 2 X on cation sites, in a cell of 48 formula units, stress-free: the element X changes", "Wurtzites with 2 Lu on cation sites, in a cell of 48 formula units, stress-free: the host changes", "GaN with n Lu on cation sites, in a cell of 48 formula units, stress-free: the number n changes"], "method": "Plane-wave PAW DFT in our DFT code, with static nuclei, in a neutral periodic cell of 48 formula units, Ga46Lu2N48. Structures were searched with the learned potential PET-MAD, which also proposed the steps, and relaxed on r²SCAN+rVV10's forces at the k-point (¼, ¼, ¼). Values in r²SCAN, PBEsol and LDA are each relaxed again in that functional, on its own lattice, and HSE06's are single points on the r²SCAN+rVV10 structures. Energies, gaps and charges are taken on four k-points that include Γ, after a search for lower electronic states, which also tries spin in the main method, and in the others if the gap is narrow. A gap is between the last filled and the first empty level there, a defect's included. The smooth cutoff is centred at 570 eV, or 510 eV in HSE06. The cell's size and c/a are free, and it keeps its hexagonal or cubic shape. The cations are in one fixed quasi-random arrangement. Coordinations are Hoppe's effective ones, with their weighted bond lengths. The layered structure is the wurtzite's own cell, relaxed with each column's mean buckling held at zero, so it needn't be a minimum. Rock salt and zinc blende have a quasi-random arrangement of their own. Two cells' levels are lined up by the mean electrostatic potential at their N atoms. There is no vibrational, surface or interface energy.", "known_errors": ["The checks against measurements give mean differences, for r²SCAN+rVV10 unless another method is named. Our marks were set beforehand. A value's is in brackets, and changes between compositions or stresses have to be within 50% of their size, with 80% going the right way.", "The lattice constant a, against AlScN and GaScN films: 0.8% off on 13 values (mark 1%); the changes are 31% off; 9 of 9 go the right way. This met our marks.", "The ratio c/a, against AlScN, AlBN, GaScN and ZnMgO films: 0.9% off on 20 values (mark 1.5%); the changes are 33% off; 12 of 12 go the right way. This met our marks.", "The HSE06 gap, against AlScN, AlBN, AlYN and ZnMgO films: 12% off on 13 values (mark 10%); the changes are 39% off; 7 of 8 go the right way. This missed our marks.", "The dopant's share past which rock salt is lower than wurtzite, against where it first appears in films: 33% off on 4 values (mark 25%). This missed our marks. It's 49% against 35 to 40% in AlScN, 37% against 58% in ZnMgO, and 19% against 30% in AlCrN.", "Other dopants weren't checked, nor the effects of vacancies or strain.", "VASP's r²SCAN+rVV10 differs by 1% on 7 energies (of 339 meV per formula unit on average).", "In undoped crystals, on 33 energies (of 350 meV per formula unit on average), the differences from the RPA are 3% for r²SCAN+rVV10, 5% for r²SCAN, 9% for PBEsol, 6% for LDA and 4% for HSE06.", "A doped cell's stress-free phases are searched twice, the second time harder. So a lower form may remain.", "Another quasi-random arrangement of the dopants changed 36 energies between phases by 5% on average, and 27 meV per formula unit at most."], "energy_over_the_wurtzite_phase_meV_per_formula_unit": {"layered hexagonal (held flat)": {"r²SCAN+rVV10": 454.3, "r²SCAN": 460.6, "PBEsol": 432.1, "LDA": 448.7, "HSE06": 455.7, "methods_agree_on_the_sign": "yes"}, "rock salt": {"r²SCAN+rVV10": 818.7, "r²SCAN": 874.7, "PBEsol": 786.2, "LDA": 803.4, "HSE06": 883.7, "methods_agree_on_the_sign": "yes"}, "zinc blende": {"r²SCAN+rVV10": 18.8, "r²SCAN": 19.1, "PBEsol": 16.2, "LDA": 15.4, "HSE06": 24.3, "methods_agree_on_the_sign": "yes"}}, "lowest_of_these": {"r²SCAN+rVV10": "wurtzite", "r²SCAN": "wurtzite", "PBEsol": "wurtzite", "LDA": "wurtzite", "HSE06": "wurtzite"}, "changes": {"from": "GaN, stress-free", "the layered hexagonal (held flat) phase's energy over the wurtzite phase's, in meV per formula unit": {"r²SCAN+rVV10": -35.9, "r²SCAN": -34.8, "PBEsol": -36.0, "LDA": -38.3, "HSE06": -34.0, "methods_agree_on_the_sign": "yes"}, "the rock salt phase's energy over the wurtzite phase's, in meV per formula unit": {"r²SCAN+rVV10": -72.6, "r²SCAN": -72.4, "PBEsol": -74.3, "LDA": -77.2, "HSE06": -71.4, "methods_agree_on_the_sign": "yes"}, "the zinc blende phase's energy over the wurtzite phase's, in meV per formula unit": {"r²SCAN+rVV10": 5.1, "r²SCAN": 5.1, "PBEsol": 4.6, "LDA": 4.6, "HSE06": 5.4, "methods_agree_on_the_sign": "yes"}, "the wurtzite phase's gap, in eV": {"r²SCAN+rVV10": 0.04, "r²SCAN": 0.04, "PBEsol": 0.05, "LDA": 0.04, "HSE06": 0.03, "methods_agree_on_the_sign": "too close to tell"}, "the wurtzite phase's last filled and first empty levels, in eV": {"HSE06": [-0.14, -0.11]}}, "phases": {"wurtzite": {"search": "PET-MAD relaxed 51 starts, of which 51 kept this phase, and r²SCAN+rVV10 refined 2.", "r²SCAN+rVV10": {"a_A": 3.198, "c_A": 5.194, "c_over_a": 1.624, "mean_u": 0.3774, "least_and_most_buckling_of_a_column_A": [0.53, 0.66], "volume_per_cation_site_A3": 23.0, "by_element": {"Ga": {"coordination": 4.0, "bond_A": 1.947, "bader_charge_e": 1.66}, "Lu": {"coordination": 4.0, "bond_A": 2.138, "bader_charge_e": 1.96}, "N": {"coordination": 4.0, "bond_A": 1.951, "bader_charge_e": -1.68}}}, "r²SCAN": {"a_A": 3.205, "c_A": 5.204}, "PBEsol": {"a_A": 3.203, "c_A": 5.204}, "LDA": {"a_A": 3.173, "c_A": 5.159}, "gap_eV": {"r²SCAN+rVV10": 2.41, "r²SCAN": 2.4, "PBEsol": 1.94, "LDA": 2.17, "HSE06": 3.29}}, "layered hexagonal (held flat)": {"r²SCAN+rVV10": {"a_A": 3.328, "c_A": 4.695, "c_over_a": 1.411, "mean_u": 0.5, "least_and_most_buckling_of_a_column_A": [0.0, 0.0], "volume_per_cation_site_A3": 22.51, "by_element": {"Ga": {"coordination": 3.5, "bond_A": 1.943, "bader_charge_e": 1.7}, "Lu": {"coordination": 4.5, "bond_A": 2.168, "bader_charge_e": 1.96}, "N": {"coordination": 3.5, "bond_A": 1.949, "bader_charge_e": -1.71}}}, "r²SCAN": {"a_A": 3.328, "c_A": 4.738}, "PBEsol": {"a_A": 3.334, "c_A": 4.708}, "LDA": {"a_A": 3.305, "c_A": 4.658}, "gap_eV": {"r²SCAN+rVV10": 1.84, "r²SCAN": 1.8, "PBEsol": 1.35, "LDA": 1.62, "HSE06": 2.67}, "last_filled_and_first_empty_levels'_shifts_from_the_wurtzite_phase_eV": {"HSE06": [0.59, -0.03]}}, "rock salt": {"search": "PET-MAD relaxed 51 starts, of which 51 kept this phase, and r²SCAN+rVV10 refined 2.", "r²SCAN+rVV10": {"a_A": 4.238, "volume_per_cation_site_A3": 19.03, "by_element": {"Ga": {"coordination": 5.9, "bond_A": 2.111, "bader_charge_e": 1.75}, "Lu": {"coordination": 6.0, "bond_A": 2.242, "bader_charge_e": 2.0}, "N": {"coordination": 5.9, "bond_A": 2.115, "bader_charge_e": -1.76}}}, "r²SCAN": {"a_A": 4.247}, "PBEsol": {"a_A": 4.247}, "LDA": {"a_A": 4.209}, "gap_eV": {"r²SCAN+rVV10": 1.04, "r²SCAN": 1.01, "PBEsol": 0.43, "LDA": 0.47, "HSE06": 1.82}, "last_filled_and_first_empty_levels'_shifts_from_the_wurtzite_phase_eV": {"HSE06": [0.28, -1.19]}}, "zinc blende": {"search": "PET-MAD relaxed 51 starts, of which 51 kept this phase, and r²SCAN+rVV10 refined 2.", "r²SCAN+rVV10": {"a_A": 4.515, "volume_per_cation_site_A3": 23.0, "by_element": {"Ga": {"coordination": 4.0, "bond_A": 1.948, "bader_charge_e": 1.65}, "Lu": {"coordination": 4.0, "bond_A": 2.135, "bader_charge_e": 1.94}, "N": {"coordination": 4.0, "bond_A": 1.952, "bader_charge_e": -1.66}}}, "r²SCAN": {"a_A": 4.525}, "PBEsol": {"a_A": 4.523}, "LDA": {"a_A": 4.481}, "gap_eV": {"r²SCAN+rVV10": 2.24, "r²SCAN": 2.23, "PBEsol": 1.77, "LDA": 2.01, "HSE06": 3.1}, "last_filled_and_first_empty_levels'_shifts_from_the_wurtzite_phase_eV": {"HSE06": [0.01, -0.18]}}}, "r²SCAN+rVV10_structure_of_the_wurtzite_phase": {"cell_A": [[9.593, 0.0, 0.0], [0.0, 11.077, 0.0], [0.0, 0.0, 10.387]], "fractional_positions": {"Ga": "0.9998 0.0012 0.9999; 0.1655 0.2515 0.9997; 0.0020 0.1673 0.2505; 0.1659 0.4184 0.2500; 0.9977 0.9993 0.5001; 0.1652 0.2555 0.5001; 0.0005 0.1667 0.7495; 0.1665 0.4174 0.7500; 0.9996 0.4999 0.0000; 0.1664 0.7483 0.0002; 0.0021 0.6670 0.2501; 0.1625 0.9141 0.2465; 0.9978 0.4995 0.5001; 0.1630 0.7463 0.4998; 0.0005 0.6659 0.7502; 0.1656 0.9157 0.7542; 0.3326 0.0007 0.0018; 0.5005 0.2501 0.0000; 0.3311 0.1717 0.2472; 0.4992 0.4126 0.2498; 0.5014 0.2545 0.4998; 0.3329 0.1681 0.7538; 0.4989 0.4162 0.7503; 0.3333 0.4999 0.0002; 0.4960 0.7509 0.9966; 0.3302 0.6673 0.2502; 0.5003 0.9181 0.2461; 0.3335 0.5004 0.4993; 0.5026 0.7469 0.5044; 0.3322 0.6660 0.7494; 0.5009 0.9173 0.7542; 0.6678 0.0009 0.0000; 0.8340 0.2490 0.0000; 0.6667 0.1662 0.2498; 0.8346 0.4115 0.2496; 0.6697 0.9989 0.4994; 0.8335 0.2484 0.5000; 0.6666 0.1667 0.7496; 0.8345 0.4151 0.7505; 0.6671 0.4955 0.9969; 0.8373 0.7525 0.9971; 0.8371 0.9207 0.2500; 0.6690 0.4979 0.5050; 0.8347 0.7509 0.5042; 0.6674 0.6662 0.7519; 0.8336 0.9180 0.7501", "Lu": "0.3334 0.0006 0.4951; 0.6669 0.6664 0.2468", "N": "0.0014 0.0035 0.1871; 0.1647 0.2532 0.1871; 0.0014 0.1666 0.4392; 0.1648 0.4205 0.4381; 0.0010 0.0000 0.6888; 0.1668 0.2508 0.6888; 0.0005 0.1669 0.9374; 0.1664 0.4175 0.9383; 0.9985 0.5001 0.1885; 0.1662 0.7479 0.1874; 0.9969 0.6642 0.4388; 0.1512 0.9076 0.4323; 0.9996 0.4996 0.6883; 0.1663 0.7500 0.6884; 0.0007 0.6656 0.9373; 0.1659 0.9156 0.9422; 0.3306 0.0026 0.1932; 0.5000 0.2478 0.1873; 0.3329 0.1845 0.4328; 0.5021 0.4199 0.4386; 0.3328 0.0002 0.7020; 0.4997 0.2498 0.6886; 0.3326 0.1678 0.9416; 0.4982 0.4159 0.9375; 0.3341 0.4999 0.1891; 0.4840 0.7569 0.1811; 0.3336 0.6672 0.4394; 0.5159 0.9071 0.4322; 0.3333 0.4998 0.6876; 0.4997 0.7504 0.6928; 0.3317 0.6654 0.9366; 0.5005 0.9183 0.9411; 0.6682 0.0004 0.1876; 0.8350 0.2464 0.1884; 0.6658 0.1664 0.4386; 0.8332 0.4142 0.4387; 0.6664 0.0001 0.6883; 0.8335 0.2491 0.6880; 0.6668 0.1671 0.9379; 0.8351 0.4149 0.9377; 0.6672 0.4832 0.1824; 0.8488 0.7593 0.1828; 0.6696 0.6639 0.4537; 0.8338 0.9166 0.4387; 0.6672 0.4984 0.6929; 0.8343 0.7508 0.6922; 0.6671 0.6663 0.9430; 0.8337 0.9187 0.9371"}}, "run_times": ["one phase's search with PET-MAD, and its r²SCAN+rVV10 relaxations in our DFT code, 3 runs (96 atoms): 110 to 133 s each on 4 vCPUs (AMD EPYC).", "one phase's search with PET-MAD, and its r²SCAN+rVV10 relaxations in our DFT code, 3 runs (96 atoms): 90 to 101 s each on 8 vCPUs (AMD EPYC).", "one route's r²SCAN+rVV10 relaxations and elastic bands in our DFT code, with starts and steps from PET-MAD (96 atoms): 874 s on 4 vCPUs (AMD EPYC).", "r²SCAN+rVV10 single points in our DFT code, with a search for lower electronic states and Bader charges (96 atoms): 378 s on 16 vCPUs (AMD EPYC).", "the phases, bands and saddle relaxed again in r²SCAN, in our DFT code, with steps from PET-MAD (96 atoms): 698 s on 8 vCPUs (AMD EPYC).", "r²SCAN single points in our DFT code, with a search for lower electronic states (96 atoms): 92 s on 16 vCPUs (AMD EPYC).", "the phases, bands and saddle relaxed again in PBEsol, in our DFT code, with steps from PET-MAD (96 atoms): 428 s on 8 vCPUs (AMD EPYC).", "PBEsol single points in our DFT code, with a search for lower electronic states (96 atoms): 110 s on 16 vCPUs (AMD EPYC).", "the phases, bands and saddle relaxed again in LDA, in our DFT code, with steps from PET-MAD (96 atoms): 338 s on 8 vCPUs (AMD EPYC).", "LDA single points in our DFT code, with a search for lower electronic states (96 atoms): 110 s on 16 vCPUs (AMD EPYC).", "HSE06 single points in our DFT code, with a search for lower electronic states (96 atoms): 56 s on one H200."]}